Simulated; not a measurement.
{"series": "On NiF₂(110), one Ni atom takes one OCH₃ after another", "what_changes": "their number", "about": "These values are gathered from the members' own records, and the series may have further members that aren't given here. A pair of members is compared in the methods that have both. The methods disagree on it if two put it in opposite orders, each by more than any stated margin, and it's otherwise too close to tell if one is within that margin. Signs are counted likewise. A percentage is null where the mean size is within the margin. Agreement between methods doesn't show that they're right.", "quantities": [{"quantity": "the energy to take up the last ligand from its acid, in eV", "methods_and_checks": ["A model of a step in thermal atomic layer etching. Materials and reagents are varied systematically, so this pair needn't be a known or workable etch. Each value is the energy of its equation's right side less the left, so a large positive one is a very unfavourable step. What isn't in square brackets is a gas. Each gas is the one written molecule, though some would condense or form dimers, as those of Al and Ga do strongly. Plane-wave PAW DFT, with no zero-point terms. Learned potentials proposed the structures, r²SCAN+rVV10 converged them, and any other method is a single point on those. RPBE has no dispersion term, so can put a state that dispersion binds, as it does a large adsorbed molecule, far too high. This sort missed our check against the temperatures at which chlorosilanes and TiCl₄ begin to etch fluoride powders, which tests only an order. Over 17 cases, the energy of an atom's whole removal from one flat face in r²SCAN+rVV10 put 28 of 38 like pairs (74%) in the measured order, where the mark was 75% and chance gives 50%. Those cases rest on seven slabs, and no other ligand or sort of surface was tested. With two or more ligands on the atom, one search alone can miss a far lower form. "], "members": [{"member": "1", "note": "[surface] + CH₃OH → [Ni with 1 OCH₃] + HF.", "r²SCAN+rVV10": -0.07, "HSE06-D3(BJ)": 0.02, "rev-vdW-DF2": -0.23, "RPBE": 0.2, "ωB97M-V": -0.04}, {"member": "2", "note": "[Ni with 1 OCH₃] + CH₃OH → [Ni with 2 OCH₃] + HF. HSE06-D3(BJ) is less sure here.", "r²SCAN+rVV10": 0.02, "HSE06-D3(BJ)": 0.11, "rev-vdW-DF2": -0.11, "RPBE": 0.36, "ωB97M-V": 0.05}], "agreement": {"margin": 0.03, "all methods but RPBE": {"on_each_member's_sign": {"agree": 0, "disagree": 1, "too_close_to_tell": 1}, "on_each_pair's_order": {"agree": 1, "disagree": 0}}, "all methods": {"on_each_member's_sign": {"agree": 0, "disagree": 2}, "on_each_pair's_order": {"agree": 1, "disagree": 0}}, "HSE06-D3(BJ) against r²SCAN+rVV10": {"on_each_member's_sign": {"agree": 0, "disagree": 0, "too_close_to_tell": 2}, "on_each_pair's_order": {"agree": 1, "disagree": 0}, "mean_difference": 0.09, "mean_absolute_difference_as_percent_of_the_mean_size": 200.0, "mean_absolute_difference_in_changes_between_members_as_percent_of_their_mean_size": 0.0}, "rev-vdW-DF2 against r²SCAN+rVV10": {"on_each_member's_sign": {"agree": 1, "disagree": 0, "too_close_to_tell": 1}, "on_each_pair's_order": {"agree": 1, "disagree": 0}, "mean_difference": -0.145, "mean_absolute_difference_as_percent_of_the_mean_size": 322.2, "mean_absolute_difference_in_changes_between_members_as_percent_of_their_mean_size": 33.3}, "ωB97M-V against r²SCAN+rVV10": {"on_each_member's_sign": {"agree": 1, "disagree": 0, "too_close_to_tell": 1}, "on_each_pair's_order": {"agree": 1, "disagree": 0}, "mean_difference": 0.03, "mean_absolute_difference_as_percent_of_the_mean_size": 66.7, "mean_absolute_difference_in_changes_between_members_as_percent_of_their_mean_size": 0.0}, "RPBE against r²SCAN+rVV10": {"on_each_member's_sign": {"agree": 0, "disagree": 1, "too_close_to_tell": 1}, "on_each_pair's_order": {"agree": 1, "disagree": 0}, "mean_difference": 0.305, "mean_absolute_difference_as_percent_of_the_mean_size": 677.8, "mean_absolute_difference_in_changes_between_members_as_percent_of_their_mean_size": 77.8}}}, {"quantity": "the energy for the atom to leave with its ligands, in eV", "methods_and_checks": ["A model of a step in thermal atomic layer etching. Materials and reagents are varied systematically, so this pair needn't be a known or workable etch. Each value is the energy of its equation's right side less the left, so a large positive one is a very unfavourable step. What isn't in square brackets is a gas. Each gas is the one written molecule, though some would condense or form dimers, as those of Al and Ga do strongly. Plane-wave PAW DFT, with no zero-point terms. Learned potentials proposed the structures, r²SCAN+rVV10 converged them, and any other method is a single point on those. RPBE has no dispersion term, so can put a state that dispersion binds, as it does a large adsorbed molecule, far too high. This sort missed our check against the temperatures at which chlorosilanes and TiCl₄ begin to etch fluoride powders, which tests only an order. Over 17 cases, the energy of an atom's whole removal from one flat face in r²SCAN+rVV10 put 28 of 38 like pairs (74%) in the measured order, where the mark was 75% and chance gives 50%. Those cases rest on seven slabs, and no other ligand or sort of surface was tested. With two or more ligands on the atom, one search alone can miss a far lower form. "], "members": [{"member": "1", "note": "[Ni with 1 OCH₃] → [vacancy] + NiF(OCH₃). In r²SCAN+rVV10 the vacancy can heal by 0.9 eV. HSE06-D3(BJ) is less sure here.", "r²SCAN+rVV10": 5.61, "HSE06-D3(BJ)": 5.13, "rev-vdW-DF2": 4.04, "RPBE": 2.37, "ωB97M-V": 5.7}, {"member": "2", "note": "[Ni with 2 OCH₃] → [vacancy] + Ni(OCH₃)₂. In r²SCAN+rVV10 the vacancy can heal by 0.9 eV. HSE06-D3(BJ) is less sure here.", "r²SCAN+rVV10": 5.81, "HSE06-D3(BJ)": 5.28, "rev-vdW-DF2": 4.27, "RPBE": 2.23, "ωB97M-V": 5.97}], "agreement": {"margin": 0.03, "all methods but RPBE": {"on_each_member's_sign": {"agree": 2, "disagree": 0}, "on_each_pair's_order": {"agree": 1, "disagree": 0}}, "all methods": {"on_each_member's_sign": {"agree": 2, "disagree": 0}, "on_each_pair's_order": {"agree": 0, "disagree": 1}}, "HSE06-D3(BJ) against r²SCAN+rVV10": {"on_each_member's_sign": {"agree": 2, "disagree": 0}, "on_each_pair's_order": {"agree": 1, "disagree": 0}, "mean_difference": -0.505, "mean_absolute_difference_as_percent_of_the_mean_size": 8.8, "mean_absolute_difference_in_changes_between_members_as_percent_of_their_mean_size": 25.0}, "rev-vdW-DF2 against r²SCAN+rVV10": {"on_each_member's_sign": {"agree": 2, "disagree": 0}, "on_each_pair's_order": {"agree": 1, "disagree": 0}, "mean_difference": -1.56, "mean_absolute_difference_as_percent_of_the_mean_size": 27.2, "mean_absolute_difference_in_changes_between_members_as_percent_of_their_mean_size": 15.0}, "ωB97M-V against r²SCAN+rVV10": {"on_each_member's_sign": {"agree": 2, "disagree": 0}, "on_each_pair's_order": {"agree": 1, "disagree": 0}, "mean_difference": 0.125, "mean_absolute_difference_as_percent_of_the_mean_size": 2.2, "mean_absolute_difference_in_changes_between_members_as_percent_of_their_mean_size": 35.0}, "RPBE against r²SCAN+rVV10": {"on_each_member's_sign": {"agree": 2, "disagree": 0}, "on_each_pair's_order": {"agree": 0, "disagree": 1}, "mean_difference": -3.41, "mean_absolute_difference_as_percent_of_the_mean_size": 59.7, "mean_absolute_difference_in_changes_between_members_as_percent_of_their_mean_size": 170.0}}}, {"quantity": "the energy of the whole removal from this site, in eV", "methods_and_checks": ["A model of a step in thermal atomic layer etching. Materials and reagents are varied systematically, so this pair needn't be a known or workable etch. Each value is the energy of its equation's right side less the left, so a large positive one is a very unfavourable step. What isn't in square brackets is a gas. Each gas is the one written molecule, though some would condense or form dimers, as those of Al and Ga do strongly. Plane-wave PAW DFT, with no zero-point terms. Learned potentials proposed the structures, r²SCAN+rVV10 converged them, and any other method is a single point on those. RPBE has no dispersion term, so can put a state that dispersion binds, as it does a large adsorbed molecule, far too high. This sort missed our check against the temperatures at which chlorosilanes and TiCl₄ begin to etch fluoride powders, which tests only an order. Over 17 cases, the energy of an atom's whole removal from one flat face in r²SCAN+rVV10 put 28 of 38 like pairs (74%) in the measured order, where the mark was 75% and chance gives 50%. Those cases rest on seven slabs, and no other ligand or sort of surface was tested. With two or more ligands on the atom, one search alone can miss a far lower form. "], "members": [{"member": "1", "note": "[surface] + CH₃OH → [vacancy] + NiF(OCH₃) + HF. In r²SCAN+rVV10 the vacancy can heal by 0.9 eV. HSE06-D3(BJ) is less sure here.", "r²SCAN+rVV10": 5.54, "HSE06-D3(BJ)": 5.15, "rev-vdW-DF2": 3.81, "RPBE": 2.58, "ωB97M-V": 5.66}, {"member": "2", "note": "[surface] + 2 CH₃OH → [vacancy] + Ni(OCH₃)₂ + 2 HF. In r²SCAN+rVV10 the vacancy can heal by 0.9 eV. HSE06-D3(BJ) is less sure here.", "r²SCAN+rVV10": 5.77, "HSE06-D3(BJ)": 5.41, "rev-vdW-DF2": 3.94, "RPBE": 2.8, "ωB97M-V": 5.98}], "agreement": {"margin": 0.03, "all methods but RPBE": {"on_each_member's_sign": {"agree": 2, "disagree": 0}, "on_each_pair's_order": {"agree": 1, "disagree": 0}}, "all methods": {"on_each_member's_sign": {"agree": 2, "disagree": 0}, "on_each_pair's_order": {"agree": 1, "disagree": 0}}, "HSE06-D3(BJ) against r²SCAN+rVV10": {"on_each_member's_sign": {"agree": 2, "disagree": 0}, "on_each_pair's_order": {"agree": 1, "disagree": 0}, "mean_difference": -0.375, "mean_absolute_difference_as_percent_of_the_mean_size": 6.6, "mean_absolute_difference_in_changes_between_members_as_percent_of_their_mean_size": 13.0}, "rev-vdW-DF2 against r²SCAN+rVV10": {"on_each_member's_sign": {"agree": 2, "disagree": 0}, "on_each_pair's_order": {"agree": 1, "disagree": 0}, "mean_difference": -1.78, "mean_absolute_difference_as_percent_of_the_mean_size": 31.5, "mean_absolute_difference_in_changes_between_members_as_percent_of_their_mean_size": 43.5}, "ωB97M-V against r²SCAN+rVV10": {"on_each_member's_sign": {"agree": 2, "disagree": 0}, "on_each_pair's_order": {"agree": 1, "disagree": 0}, "mean_difference": 0.165, "mean_absolute_difference_as_percent_of_the_mean_size": 2.9, "mean_absolute_difference_in_changes_between_members_as_percent_of_their_mean_size": 39.1}, "RPBE against r²SCAN+rVV10": {"on_each_member's_sign": {"agree": 2, "disagree": 0}, "on_each_pair's_order": {"agree": 1, "disagree": 0}, "mean_difference": -2.96, "mean_absolute_difference_as_percent_of_the_mean_size": 52.4, "mean_absolute_difference_in_changes_between_members_as_percent_of_their_mean_size": 4.3}}}, {"quantity": "the energy of the whole removal from the bulk crystal, in eV", "methods_and_checks": ["A model of a step in thermal atomic layer etching. Materials and reagents are varied systematically, so this pair needn't be a known or workable etch. Each value is the energy of its equation's right side less the left, so a large positive one is a very unfavourable step. What isn't in square brackets is a gas. Each gas is the one written molecule, though some would condense or form dimers, as those of Al and Ga do strongly. Plane-wave PAW DFT, with no zero-point terms. Learned potentials proposed the structures, r²SCAN+rVV10 converged them, and any other method is a single point on those. RPBE has no dispersion term, so can put a state that dispersion binds, as it does a large adsorbed molecule, far too high. This sort missed our check against the temperatures at which chlorosilanes and TiCl₄ begin to etch fluoride powders, which tests only an order. Over 17 cases, the energy of an atom's whole removal from one flat face in r²SCAN+rVV10 put 28 of 38 like pairs (74%) in the measured order, where the mark was 75% and chance gives 50%. Those cases rest on seven slabs, and no other ligand or sort of surface was tested. With two or more ligands on the atom, one search alone can miss a far lower form. "], "members": [{"member": "1", "note": "[Ni's share of the crystal] + CH₃OH → NiF(OCH₃) + HF.", "r²SCAN+rVV10": 3.57, "HSE06-D3(BJ)": 3.34, "rev-vdW-DF2": 2.29, "RPBE": 1.49, "ωB97M-V": 3.67}, {"member": "2", "note": "[Ni's share of the crystal] + 2 CH₃OH → Ni(OCH₃)₂ + 2 HF.", "r²SCAN+rVV10": 3.8, "HSE06-D3(BJ)": 3.6, "rev-vdW-DF2": 2.42, "RPBE": 1.71, "ωB97M-V": 3.99}], "agreement": {"margin": 0.03, "all methods but RPBE": {"on_each_member's_sign": {"agree": 2, "disagree": 0}, "on_each_pair's_order": {"agree": 1, "disagree": 0}}, "all methods": {"on_each_member's_sign": {"agree": 2, "disagree": 0}, "on_each_pair's_order": {"agree": 1, "disagree": 0}}, "HSE06-D3(BJ) against r²SCAN+rVV10": {"on_each_member's_sign": {"agree": 2, "disagree": 0}, "on_each_pair's_order": {"agree": 1, "disagree": 0}, "mean_difference": -0.215, "mean_absolute_difference_as_percent_of_the_mean_size": 5.8, "mean_absolute_difference_in_changes_between_members_as_percent_of_their_mean_size": 13.0}, "rev-vdW-DF2 against r²SCAN+rVV10": {"on_each_member's_sign": {"agree": 2, "disagree": 0}, "on_each_pair's_order": {"agree": 1, "disagree": 0}, "mean_difference": -1.33, "mean_absolute_difference_as_percent_of_the_mean_size": 36.1, "mean_absolute_difference_in_changes_between_members_as_percent_of_their_mean_size": 43.5}, "ωB97M-V against r²SCAN+rVV10": {"on_each_member's_sign": {"agree": 2, "disagree": 0}, "on_each_pair's_order": {"agree": 1, "disagree": 0}, "mean_difference": 0.145, "mean_absolute_difference_as_percent_of_the_mean_size": 3.9, "mean_absolute_difference_in_changes_between_members_as_percent_of_their_mean_size": 39.1}, "RPBE against r²SCAN+rVV10": {"on_each_member's_sign": {"agree": 2, "disagree": 0}, "on_each_pair's_order": {"agree": 1, "disagree": 0}, "mean_difference": -2.08, "mean_absolute_difference_as_percent_of_the_mean_size": 56.6, "mean_absolute_difference_in_changes_between_members_as_percent_of_their_mean_size": 4.3}}}, {"quantity": "the energy to take up the last ligand from another reagent, in eV", "methods_and_checks": ["A model of a step in thermal atomic layer etching. Materials and reagents are varied systematically, so this pair needn't be a known or workable etch. Each value is the energy of its equation's right side less the left, so a large positive one is a very unfavourable step. What isn't in square brackets is a gas. Each gas is the one written molecule, though some would condense or form dimers, as those of Al and Ga do strongly. Plane-wave PAW DFT, with no zero-point terms. Learned potentials proposed the structures, r²SCAN+rVV10 converged them, and any other method is a single point on those. RPBE has no dispersion term, so can put a state that dispersion binds, as it does a large adsorbed molecule, far too high. This sort missed our check against the temperatures at which chlorosilanes and TiCl₄ begin to etch fluoride powders, which tests only an order. Over 17 cases, the energy of an atom's whole removal from one flat face in r²SCAN+rVV10 put 28 of 38 like pairs (74%) in the measured order, where the mark was 75% and chance gives 50%. Those cases rest on seven slabs, and no other ligand or sort of surface was tested. With two or more ligands on the atom, one search alone can miss a far lower form. "], "members": [{"member": "1", "note": "[surface] + Si(CH₃)₃(OCH₃) → [Ni with 1 OCH₃] + SiF(CH₃)₃.", "r²SCAN+rVV10": -0.62, "HSE06-D3(BJ)": -0.49, "rev-vdW-DF2": -0.73, "RPBE": -0.41, "ωB97M-V": -0.55}, {"member": "2", "note": "[Ni with 1 OCH₃] + Si(CH₃)₃(OCH₃) → [Ni with 2 OCH₃] + SiF(CH₃)₃. HSE06-D3(BJ) is less sure here.", "r²SCAN+rVV10": -0.52, "HSE06-D3(BJ)": -0.4, "rev-vdW-DF2": -0.61, "RPBE": -0.25, "ωB97M-V": -0.47}], "agreement": {"margin": 0.03, "all methods but RPBE": {"on_each_member's_sign": {"agree": 2, "disagree": 0}, "on_each_pair's_order": {"agree": 1, "disagree": 0}}, "all methods": {"on_each_member's_sign": {"agree": 2, "disagree": 0}, "on_each_pair's_order": {"agree": 1, "disagree": 0}}, "HSE06-D3(BJ) against r²SCAN+rVV10": {"on_each_member's_sign": {"agree": 2, "disagree": 0}, "on_each_pair's_order": {"agree": 1, "disagree": 0}, "mean_difference": 0.125, "mean_absolute_difference_as_percent_of_the_mean_size": 21.9, "mean_absolute_difference_in_changes_between_members_as_percent_of_their_mean_size": 10.0}, "rev-vdW-DF2 against r²SCAN+rVV10": {"on_each_member's_sign": {"agree": 2, "disagree": 0}, "on_each_pair's_order": {"agree": 1, "disagree": 0}, "mean_difference": -0.1, "mean_absolute_difference_as_percent_of_the_mean_size": 17.5, "mean_absolute_difference_in_changes_between_members_as_percent_of_their_mean_size": 20.0}, "ωB97M-V against r²SCAN+rVV10": {"on_each_member's_sign": {"agree": 2, "disagree": 0}, "on_each_pair's_order": {"agree": 1, "disagree": 0}, "mean_difference": 0.06, "mean_absolute_difference_as_percent_of_the_mean_size": 10.5, "mean_absolute_difference_in_changes_between_members_as_percent_of_their_mean_size": 20.0}, "RPBE against r²SCAN+rVV10": {"on_each_member's_sign": {"agree": 2, "disagree": 0}, "on_each_pair's_order": {"agree": 1, "disagree": 0}, "mean_difference": 0.24, "mean_absolute_difference_as_percent_of_the_mean_size": 42.1, "mean_absolute_difference_in_changes_between_members_as_percent_of_their_mean_size": 60.0}}}, {"quantity": "the energy of the whole removal from this site by that reagent, in eV", "methods_and_checks": ["A model of a step in thermal atomic layer etching. Materials and reagents are varied systematically, so this pair needn't be a known or workable etch. Each value is the energy of its equation's right side less the left, so a large positive one is a very unfavourable step. What isn't in square brackets is a gas. Each gas is the one written molecule, though some would condense or form dimers, as those of Al and Ga do strongly. Plane-wave PAW DFT, with no zero-point terms. Learned potentials proposed the structures, r²SCAN+rVV10 converged them, and any other method is a single point on those. RPBE has no dispersion term, so can put a state that dispersion binds, as it does a large adsorbed molecule, far too high. This sort missed our check against the temperatures at which chlorosilanes and TiCl₄ begin to etch fluoride powders, which tests only an order. Over 17 cases, the energy of an atom's whole removal from one flat face in r²SCAN+rVV10 put 28 of 38 like pairs (74%) in the measured order, where the mark was 75% and chance gives 50%. Those cases rest on seven slabs, and no other ligand or sort of surface was tested. With two or more ligands on the atom, one search alone can miss a far lower form. "], "members": [{"member": "1", "note": "[surface] + Si(CH₃)₃(OCH₃) → [vacancy] + NiF(OCH₃) + SiF(CH₃)₃. In r²SCAN+rVV10 the vacancy can heal by 0.9 eV. HSE06-D3(BJ) is less sure here.", "r²SCAN+rVV10": 4.99, "HSE06-D3(BJ)": 4.64, "rev-vdW-DF2": 3.31, "RPBE": 1.96, "ωB97M-V": 5.15}, {"member": "2", "note": "[surface] + 2 Si(CH₃)₃(OCH₃) → [vacancy] + Ni(OCH₃)₂ + 2 SiF(CH₃)₃. In r²SCAN+rVV10 the vacancy can heal by 0.9 eV. HSE06-D3(BJ) is less sure here.", "r²SCAN+rVV10": 4.67, "HSE06-D3(BJ)": 4.4, "rev-vdW-DF2": 2.93, "RPBE": 1.57, "ωB97M-V": 4.95}], "agreement": {"margin": 0.03, "all methods but RPBE": {"on_each_member's_sign": {"agree": 2, "disagree": 0}, "on_each_pair's_order": {"agree": 1, "disagree": 0}}, "all methods": {"on_each_member's_sign": {"agree": 2, "disagree": 0}, "on_each_pair's_order": {"agree": 1, "disagree": 0}}, "HSE06-D3(BJ) against r²SCAN+rVV10": {"on_each_member's_sign": {"agree": 2, "disagree": 0}, "on_each_pair's_order": {"agree": 1, "disagree": 0}, "mean_difference": -0.31, "mean_absolute_difference_as_percent_of_the_mean_size": 6.4, "mean_absolute_difference_in_changes_between_members_as_percent_of_their_mean_size": 25.0}, "rev-vdW-DF2 against r²SCAN+rVV10": {"on_each_member's_sign": {"agree": 2, "disagree": 0}, "on_each_pair's_order": {"agree": 1, "disagree": 0}, "mean_difference": -1.71, "mean_absolute_difference_as_percent_of_the_mean_size": 35.4, "mean_absolute_difference_in_changes_between_members_as_percent_of_their_mean_size": 18.7}, "ωB97M-V against r²SCAN+rVV10": {"on_each_member's_sign": {"agree": 2, "disagree": 0}, "on_each_pair's_order": {"agree": 1, "disagree": 0}, "mean_difference": 0.22, "mean_absolute_difference_as_percent_of_the_mean_size": 4.6, "mean_absolute_difference_in_changes_between_members_as_percent_of_their_mean_size": 37.5}, "RPBE against r²SCAN+rVV10": {"on_each_member's_sign": {"agree": 2, "disagree": 0}, "on_each_pair's_order": {"agree": 1, "disagree": 0}, "mean_difference": -3.06, "mean_absolute_difference_as_percent_of_the_mean_size": 63.5, "mean_absolute_difference_in_changes_between_members_as_percent_of_their_mean_size": 21.9}}}]}